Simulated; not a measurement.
{"formula": "RbPb2Br5", "space_group": "I4/mcm", "property": "relaxed structure and ground state", "method": {"name": "r²SCAN+D3", "program": "dft", "in_general": "The crystal is relaxed with density functional theory in a plane-wave PAW code, using r²SCAN+D3, with spin. That is r²SCAN, a meta-GGA functional, with the D3(BJ) correction for dispersion forces. DFT starts from a learned potential's guess (PET-MAD or PET-OMat) where that lies near the starting structure, and from the starting structure too where the guess goes far. A few collinear magnetic orders are tried wherever a moment survives, and the relaxation keeps the starting symmetry unless such an order lowers it. All this is at 0 K, for perfectly ordered crystals, without zero-point energy, spin–orbit coupling or a Hubbard U. D3 adds an attraction between pairs of atoms, whose strength goes by their elements and their numbers of neighbours. It is used with Becke–Johnson damping and without its three-body term. D4 has one, but its pair terms differ too, since they depend on charges and have other fitted numbers. In the binding between layers, chains or molecules, that difference outweighed the triples in about half of 38 crystals that we compared. For some elements the pairs' strength can change abruptly with the number of neighbours, which put steps of up to 75 meV per atom in the energies of their measured crystals as we scaled the cells. Such steps turned up with Cr, Mn, Fe, Co, Ni, Ge, Mo, Tc, Ru, Pd, In, Sn, W, Re, Tl and Pb, though seldom with some of them.", "caveats": ["Spin–orbit coupling, which is left out, may narrow this gap. In our tests on 186 insulators with lead, pooled over methods from PBE and r²SCAN to hybrids and G₀W₀, it took 0.3 eV off the gap in the median, and up to 1.4."]}, "notes": ["The dispersion term of r²SCAN+D3 can change abruptly with an atom's number of neighbours. As we scaled measured crystals' cells, this put steps of up to 6 meV per atom in the energies of some with Pb. We didn't check this crystal or its elements' references for such a step. One could make its cell and energy wrong."], "values": {"volume_Å3_per_atom": 32.1, "density_g_per_cm3": 5.82, "formation_energy_eV_per_atom": -1.332, "band_gap_eV": 3.38, "least_direct_gap_eV": 3.52, "magnetic_order": "none"}, "structure": {"cell": {"a": 8.416, "c": 14.5}, "sites": [["Rb", "4a", 0, 0, 0.25], ["Pb", "8h", 0.1644, 0.6644, 0], ["Br", "4c", 0, 0, 0], ["Br", "16l", 0.155, 0.655, 0.3637]], "relaxed_in": "r²SCAN+D3", "starting_structure": "a measured one from the Crystallography Open Database", "before_relaxation": {"space_group": "I4/mcm", "cell": {"a": 8.41, "c": 14.5}, "sites": [["Rb", "4a", 0, 0, 0.25], ["Pb", "8h", 0.158, 0.658, 0], ["Br", "4c", 0, 0, 0], ["Br", "16l", 0.163, 0.663, 0.365]]}}, "measured": ["Measured at an unlisted temperature: a = 8.410 Å and c = 14.500 Å (Journal of the Chemical Society, page 119, 1937; COD 1010211). Cells that old were often given in kX units, and so may be 0.2% too short. The relaxed volume is 0.1% larger. In the measured cell, the relaxed fractional coordinates put every atom within 0.10 Å of its measured place."], "notes_on_the_results": {"notes": ["Relaxed RbPb₂Br₅: space group I4/mcm, 16 atoms in the primitive cell, 32.10 Å³ per atom, 5.82 g/cm³", "Neighbours: Rb has 10 Br (8 at 3.58 and 2 at 3.62 Å). Pb has 8 Br (2 at 2.92, 2 at 3.15 and 4 at 3.34 Å). Br1 has 4 Pb at 3.15 Å and 2 Rb at 3.62 Å. Br2 has 3 Pb (1 at 2.92 and 2 at 3.34 Å) and 2 Rb at 3.58 Å. The shortest Pb–Pb distance is 3.91 Å.", "Formation energy: −1.332 eV per atom, from bcc Rb (space group Im-3m), fcc Pb (space group Fm-3m) and solid Br₂ (space group Cmce).", "Magnetism: no moments survive from a start with parallel spins.", "Band gap (r²SCAN+D3): 3.38 eV, indirect, from a point near k = (0.56, 0, 0.03) to the zone-boundary point k = (0, 0, 1). The least direct gap is 3.52 eV, at the zone-boundary point k = (0, 0, 1). Spin–orbit coupling, which is left out, may narrow this gap. In our tests on 186 insulators with lead, pooled over methods from PBE and r²SCAN to hybrids and G₀W₀, it took 0.3 eV off the gap in the median, and up to 1.4. Here k is in the reciprocal axes of the conventional cell."]}, "run_times": {"this_calculation": ["r²SCAN+D3 single point, 2 runs (16 atoms): 16 s (75 k-points) and 20 s (16 k-points, spin-polarised) on 4 vCPUs (Intel Xeon).", "r²SCAN+D3 relaxation (16 atoms, 16 k-points, 6 steps): 22 s on 4 vCPUs (Intel Xeon).", "r²SCAN+D3 single point with band energies, 2 runs (16 atoms, 16 k-points): 5 s (bands at 38 k-points) and 6 s (bands at 31 k-points) on 16 vCPUs (AMD EPYC).", "r²SCAN+D3 single point with band energies (16 atoms, 16 k-points, bands at 26 k-points): 21 s on 4 vCPUs (Intel Xeon).", "s-dftd3, D3 dispersion energies at several volumes (16 atoms): 1 s on 4 vCPUs (Intel Xeon).", "Together these used 8.3 vCPU-minutes."]}}